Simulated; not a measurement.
{"formula": "CaPd2Zn2", "space_group": "I4/mmm", "property": "orbital make-up of the electronic states", "method": {"name": "r²SCAN, with Löwdin's projections of the states", "program": "our DFT code", "known_error": "In our tests on 61 crystals, our DFT code and VASP agreed within 0.05 eV on a centre and 1 point on a share nine times in ten, but another choice of orbitals often changes a share by 10 to 60% of itself, and typically moves a centre by 0.1 eV, or by 0.3 for an early metal's d and 0.7 for a metal's p."}, "notes": ["Our DFT code projects the states on free atoms' orbitals, made orthogonal by Löwdin's method, and our own script averages over energy, so counts and shares are approximate.", "A shell's centre is the mean energy of the middle 80% of its filled states, over all its element's atoms, and its marks are the means around their 10% and 90% points. Its count includes its share of the bonds, so a formally empty shell has one too.", "In our tests against measurement (in arXiv:1505.05245 and arXiv:2007.11150), r²SCAN put the d states of Zn and Cd 1.6 to 3.2 eV too high.", "Energies are from the Fermi level, and states are counted down to −12 eV, or −17 for Zn 3d. A shell may have gaps between its marks, so its centre is a mean and needn't be a level. Weight in a distant band can pull a mark far out, and the centre too.", "Densities of states are of both spins, and are converged to about 5%, except beside narrow peaks and in dips. Those at the Fermi level are averaged over about 0.1 eV, so beside a steep edge they take in its tail.", "The empty d shell of Ca is projected on for the shares, and not for the counts.", "The d shell of Ca is wide enough to take in part of the neighbours' states, so its weight at the Fermi level can be too high."], "caution": "Some of these results are doubtful; see the notes after them.", "values": {"filled_shells": {"Pd 4d": {"electrons_per_atom": 9.6, "centre_eV": -3.14, "lower_mark_eV": -4.5, "upper_mark_eV": -2.0}, "Zn 3d": {"electrons_per_atom": 10.0, "centre_eV": -7.38, "lower_mark_eV": -7.7, "upper_mark_eV": -6.9}}, "states_at_the_fermi_level_per_eV_per_atom": 0.32, "mean_states_per_eV_per_atom_in_ranges_from_the_fermi_level": {"−1.5 to 0 eV": 0.31, "−0.3 to 0 eV": 0.28, "0 to 0.3 eV": 0.38, "0 to 1.5 eV": 0.42}, "shares_at_the_fermi_level_percent": {"Pd 4d": 17, "Ca 3d": 17, "Zn 3d": 1, "the rest": 65}, "states_at_the_fermi_level_per_eV_per_atom_of_its_element": {"Ca 3d": 0.27, "Pd 4d": 0.14, "Zn 3d": 0.007}}, "structure": {"cell": {"a": 4.071, "c": 11.252}, "sites": [["Ca", "2a", 0, 0, 0], ["Pd", "4e", 0, 0, 0.3831], ["Zn", "4d", 0, 0.5, 0.25]], "relaxed_in": "r²SCAN", "starting_structure": "a calculated one from the Open Quantum Materials Database"}, "ground_state": {"method": "r²SCAN", "program": "our DFT code", "energy_above_hull_meV_per_atom": 76, "magnetic_order": "none"}, "notes_on_the_results": {"notes": ["Within 1.5 eV of the Fermi level the density of states, per eV and atom and averaged over about 0.1 eV, is highest (0.49) at the upper end of that range. Within 1.5 eV of the Fermi level it is lowest (0.27) at −0.15 eV.", "The rest of the states lies in shells that aren't named, such as most elements' outer s, or in no orbital, as between the atoms. At the Fermi level it is so large that the named shells are a poor description. Most metals' empty p shells aren't projected on, so their neighbours' counts and shares take in part of that weight."]}, "run_times": {"this_property": ["Our DFT code, r²SCAN single point with density of states, 2 runs (5 atoms, 9×9×9 k-mesh, 17×17×17 k-mesh for the density of states): 50 to 72 s each on 4 vCPUs (Intel Xeon).", "Of these, the runs added for the analysis of the shells (methods run: r²SCAN) used 4.8 vCPU-minutes.", "Of these, the runs added for the analysis of the Fermi level (methods run: r²SCAN) used 3.3 vCPU-minutes.", "A calculation may also rest on runs that weren't added for it."]}}